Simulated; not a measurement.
{"formula": "Hf3MnFe8", "space_group": "R3m", "property": "relaxed structure and formation energy", "method": {"name": "r²SCAN", "program": "dft", "known_error": "On magnetic metals in our tests, it missed measured formation enthalpies by 0.08 eV per atom and volumes by 2% on average. Its competing phases and elements may have used any of our builds. Put on one zero, their energies agreed within 0.13 meV per atom in nine of ten, but about one magnetic run in fifty ended in another state."}, "notes": ["A learned potential took the relaxation's first steps, and DFT finished it. No distortion of lower symmetry was looked for, except any that an order of spins or orbitals brings, so the crystal may be unstable against one.", "The values with spin–orbit coupling rest on a further run, with no atom moved and the spins started along c. All the others leave it out.", "The hull is built from a list of measured and predicted phases of these elements, in the same method. Most of those were relaxed by a learned potential and then loosely by DFT, which in a few left the potential's cell as it was.", "In our tests the cohesive energies of 22 transition metals missed by 0.4 eV per atom on average, and a compound carries its elements' errors in proportion.", "The states at the Fermi level are averaged over about 0.1 eV.", "A label such as Hf1 counts that element's sites, in the structure's order.", "Our list of phases has no other structure of this formula, so none was compared.", "r²SCAN puts the magnetic metals Cr, Fe and Co too low in energy beside many of their compounds, so one that has been made can seem unstable, most of all where that element is among its competing phases. In our tests, the formation energies of CoSb, Co₂P, Zr₂Co, HfCo₂, FeGe, FeSi and Cr₃Si lay about 0.1 to 0.2 eV per atom above measured ones, but those of Pt's alloys with Cr or Fe (CrPt₃, FePt, FePt₃ and Fe₃Pt) lay about as far below.", "r²SCAN can give a metal moments that are too large, or that the real one lacks, and can choose the wrong order."], "structure": {"cell": {"a": 4.917, "c": 24.103}, "sites": [["Hf", "3a", 0, 0, 0], ["Hf", "3a", 0, 0, 0.1282], ["Hf", "3a", 0, 0, 0.5077], ["Mn", "3a", 0, 0, 0.629], ["Fe", "3a", 0, 0, 0.3156], ["Fe", "3a", 0, 0, 0.8157], ["Fe", "9b", 0.1673, 0.8327, 0.3985], ["Fe", "9b", 0.1672, 0.8328, 0.8996]], "relaxed_in": "r²SCAN", "before_relaxation": {"source": "a calculated one, made by putting other elements into a structure from the Materials Project or the Crystallography Open Database and relaxing it with the learned potential PET-OMat", "space_group": "R3m", "cell": {"a": 4.853, "c": 23.756}, "sites": [["Hf", "3a", 0, 0, 0], ["Hf", "3a", 0, 0, 0.1285], ["Hf", "3a", 0, 0, 0.5103], ["Mn", "3a", 0, 0, 0.6311], ["Fe", "3a", 0, 0, 0.3164], ["Fe", "3a", 0, 0, 0.8167], ["Fe", "9b", 0.1672, 0.8328, 0.3993], ["Fe", "9b", 0.1675, 0.8325, 0.9009]]}}, "values": {"formation_energy_eV_per_atom": -0.207, "energy_above_hull_meV_per_atom": 0, "cohesive_energy_eV_per_atom": 5.18, "band_gap_eV": 0.0, "states_at_fermi_level_per_eV_per_atom": 0.37, "unenhanced_sommerfeld_coefficient_mJ_per_K2_per_mol_of_atoms": 0.86, "density_g_per_cm3": 10.24, "volume_Å3_per_atom": 14.02, "magnetic_order": "ferrimagnetic", "kind_of_order_is_decided_in_this_method": true, "net_moment_μB_per_formula_unit": 19.05, "formation_energy_with_spin_orbit_eV_per_atom": -0.211, "band_gap_with_spin_orbit_eV": 0.0, "states_at_fermi_level_with_spin_orbit_per_eV_per_atom": 0.36, "dimensions_of_bonding": 3, "is_polar": true, "nearest_neighbours_Å": {"Fe–Fe": 2.44, "Hf–Fe": 2.81, "Mn–Fe": 2.86}, "neighbours": {"Hf1": "12 Fe (3 at 2.81, 3 at 2.87 and 6 at 2.92 Å), 3 Mn at 2.98 Å and 1 Hf at 3.09 Å", "Hf2": "12 Fe (3 at 2.88, 6 at 2.89 and 3 at 2.90 Å) and 4 Hf (3 at 3.05 and 1 at 3.09 Å)", "Hf3": "12 Fe (6 at 2.84, 3 at 2.90 and 3 at 2.99 Å), 1 Mn at 2.92 Å and 3 Hf at 3.05 Å", "Mn": "12 Fe (3 at 2.86, 3 at 2.88 and 6 at 2.89 Å) and 4 Hf (1 at 2.92 and 3 at 2.98 Å)", "Fe1": "6 Fe (3 at 2.44 and 3 at 2.46 Å), 3 Hf at 2.87 Å and 3 Mn at 2.88 Å [icosahedron]", "Fe2": "6 Fe at 2.47 Å and 6 Hf (3 at 2.88 and 3 at 2.90 Å) [icosahedron]", "Fe3": "6 Fe (2 at 2.45, 1 at 2.46 and 3 at 2.47 Å), 1 Mn at 2.86 Å and 5 Hf (2 at 2.89, 2 at 2.92 and 1 at 2.99 Å) [icosahedron]", "Fe4": "6 Fe (1 at 2.44, 2 at 2.45 and 3 at 2.47 Å), 4 Hf (1 at 2.81, 2 at 2.84 and 1 at 2.90 Å) and 2 Mn at 2.89 Å [icosahedron]"}, "lowest_mixture_of_other_formulas": [{"formula": "HfFe2", "space_group": "Fd-3m", "share_of_atoms": 0.583, "formation_energy_eV_per_atom": -0.256, "structure_is_from": "the Materials Project"}, {"formula": "HfFe5", "space_group": "F-43m", "share_of_atoms": 0.333, "formation_energy_eV_per_atom": -0.133, "structure_is_by_analogy": true}, {"formula": "Mn", "share_of_atoms": 0.083}], "energy_above_that_mixture_meV_per_atom": -14}, "notes_on_the_results": {"notes": ["The formation energy is relative to hcp Hf, antiferromagnetic δ-Mn (lower in r²SCAN than its usual form) and ferromagnetic bcc Fe."]}, "run_times": {"relaxation_and_ground_state": ["The learned potential PET-OMat, first guess at the structure, which DFT may not use (12 atoms): 11 s on 4 vCPUs (AMD EPYC).", "r²SCAN single point, 2 runs (12 atoms, spin-polarised): 27 s (64 k-points) and 2.0 min (196 k-points, light settings) on 4 vCPUs.", "r²SCAN relaxation (12 atoms, 256 k-points, spin-polarised, 6 steps): 79 s on 4 vCPUs (Intel Xeon 6975P-C).", "r²SCAN relaxation (24 atoms, 128 k-points, spin-polarised, 5 steps): 3.8 min on 16 vCPUs (Intel Xeon).", "r²SCAN relaxation (24 atoms, 120 k-points, spin-polarised, 7 steps): 10 s on one H100 GPU.", "r²SCAN single point, 17 runs (12 atoms, spin-polarised, light settings): from 36 s to 95 s (both of those: 196 k-points) on 4 vCPUs (Intel Xeon), summing to 15 min.", "r²SCAN single point, 18 runs (spin-polarised): from 11 s to 71 s (both of those: 24 atoms, 98 k-points, light settings) on 16 vCPUs (Intel Xeon), summing to 9.6 min.", "r²SCAN single point (24 atoms, 128 k-points, spin-polarised, light settings): 6 s on one H100 GPU.", "r²SCAN single point with band energies (12 atoms, 500 k-points, bands at 150 k-points, spin-polarised): 5 s on one H100 GPU.", "r²SCAN single point with density of states (12 atoms, 108 k-points, 864-point k-mesh for the density of states, spin-polarised): 96 s on 4 vCPUs (Intel Xeon Platinum 8488C).", "r²SCAN+SOC single point with density of states (12 atoms, 108 k-points, 864-point k-mesh for the density of states): 3.1 min on 4 vCPUs (AMD EPYC).", "Together these used 5.1 vCPU-hours and 21 s of an H100."]}}